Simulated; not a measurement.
{"formula": "NbCrGe", "space_group": "P-62m", "property": "dilute substitutional solute", "of": {"solute": "Mn"}, "method": {"name": "r²SCAN supercell, relaxed in a fixed cell and corrected for its strain", "program": "dft", "known_error": "In pure non-magnetic metals, plain r²SCAN missed 22 measured heats of solution by 0.13 eV on average and up to 0.5, 32 changes of volume by 0.6 Å³ and up to 3.8, with transition metals' the worst, and 18 bindings with a vacancy by 0.07 eV and up to 0.2, and all three heats at saturation were 0.3 to 0.7 eV too high; no compound was checked; no magnet was checked in this functional."}, "notes": ["One atom of Mn took the place of one of Cr or Nb or Ge in a ferromagnetic supercell of 54 atoms that repeats every 9.9 Å, and the atoms were relaxed in the fixed cell. Each of four unlike sites was calculated.", "An element's sites are numbered in the order in which the structure lists them.", "The remaining notes are on the crystal's structure and ground state.", "r²SCAN puts the magnetic metals Cr, Fe and Co too low in energy beside many of their compounds, so one that has been made can seem unstable, most of all where that element is among its competing phases.", "r²SCAN can give a metal moments that are too large, or that the real one lacks, and can choose the wrong order.", "r²SCAN's large moments on Cr made several metals' volumes over 5% too large in our tests."], "caution": "The crystal's structure or ground state is in some doubt; see the notes after the results.", "values": {"replaces": "Cr", "heat_of_solution_from_its_element_eV": -0.45, "chemical_potential_of_the_replaced_atom_for_that_heat_from_its_element_eV": 0.0, "heat_of_solution_at_saturation_eV": -0.1, "change_of_volume_Å3_per_solute_atom": 0.1, "solute_moment_μB": 3.4}, "structure": {"cell": {"a": 6.617, "c": 3.686}, "sites": [["Nb", "3f", 0.4159, 0, 0], ["Cr", "3g", 0.7512, 0, 0.5], ["Ge", "1a", 0, 0, 0], ["Ge", "2d", "1/3", "2/3", 0.5]], "relaxed_in": "r²SCAN", "starting_structure": "a calculated one from the Materials Project"}, "ground_state": {"method": "r²SCAN", "program": "dft", "energy_above_hull_meV_per_atom": 13, "magnetic_order": "ferromagnetic"}, "notes_on_the_results": {"notes": ["Its heat of solution on Cr is −0.45 eV, counted from antiferromagnetic δ-Mn (space group Im-3m, lower in r²SCAN than its usual form), so dissolving it gives off heat. That is for the growth of the host that favours the solute most, with a chemical potential, counted from the element at 0 K, of 0.00 eV for Cr, in equilibrium with elemental Cr. The heat would be 0.26 eV on Nb, 1.38 eV on Ge1 and 1.86 eV on Ge2, in the growth that favours each. At saturation the heat on Cr is −0.10 eV, with chemical potentials, counted from the elements at 0 K, of −0.35 eV for Mn and 0.00 eV for Cr, in equilibrium with elemental Cr, solid NbGe₂ from the Materials Project, solid Nb₄CrGe₃ from our own calculations and solid NbMnGe from the Materials Project. That heat depends on how stable solid Nb₄CrGe₃ really is, for which only a predicted structure was used. With little or no cost even then, it may dissolve far beyond the dilute limit, or form a compound that isn't listed.", "With the Mn on Cr, relaxing moves the nearest atoms: 4 Ge by 0.01 Å outwards; 2 Cr by 0.02 Å outwards; 2 Nb by under 0.01 Å. The Mn stays on the site, and as nearest neighbours has 4 Ge at 2.48 to 2.54 Å, 2 Nb at 2.89 Å and 2 Cr at 2.88 Å. By the cell's stress and the host's bulk modulus, each atom of Mn would hardly change the crystal's volume, by 0.1 Å³. The Mn has a moment of 3.37 μB, along the host's. It changes the crystal's net moment by +0.94 μB.", "On Nb the Mn would change the volume by −2.1 Å³, has a moment of 3.73 μB along the host's, and has 5 Ge at 2.65 to 2.69 Å and 6 Cr at 2.90 to 3.03 Å. On Ge1 it would change the volume by −3.2 Å³, has a moment of 2.90 μB against the host's, and has 6 Cr at 2.38 Å and 3 Nb at 2.80 Å. On Ge2 it would change the volume by −2.2 Å³, has a moment of 3.15 μB against the host's, and has 3 Cr at 2.41 Å and 6 Nb at 2.75 Å.", "No site between the atoms was calculated. Each cell was relaxed again after the Mn had been pushed 0.3 Å off its place, so that no symmetry could hold it. That gained no more than 0.02 eV. A lower form may still have been missed. Zero-point motion and the entropy of vibrations are left out.", "The remaining notes are on the crystal's structure and ground state.", "Learned potentials relaxed some other structures of this formula and put them higher, and DFT didn't calculate them, so one may still be lower."]}, "run_times": {"this_property": ["Choice of a supercell: 2 s on 16 vCPUs (Intel Xeon).", "r²SCAN single point, 15 runs (spin-polarised): from 39 s (54 atoms, 3×3×3 k-mesh) to 5.8 min (54 atoms, 175 k-points) on 16 vCPUs (AMD EPYC), summing to 29 min.", "r²SCAN relaxation in a fixed cell, 13 runs (54 atoms, 3×3×3 k-mesh, spin-polarised): from 85 s (4 steps) to 4.2 min (6 steps) on 16 vCPUs (AMD EPYC), summing to 31 min.", "Together these used 16 vCPU-hours.", "Its runs, timed or not, include those on the perfect crystal, but not any shared ones behind its elements' energies and its competing phases."]}}